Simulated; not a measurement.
{"formula": "HfNbCu2Si4", "space_group": "P4mm", "property": "optical response and colour of a metal", "method": {"name": "r²SCAN", "program": "dft", "known_error": "In our tests on 21 metals, its reflectance near 633 nm missed the measured one by 4 percentage points in the median, but by 19 to 28 in copper, TiN and AuAl₂, and in an earlier test by 38 in VN."}, "notes": ["The spectrum is that of independent particles, without local fields or spin–orbit coupling. The free electrons' damping isn't calculated, but taken as 0.1 eV. The transitions between bands are smeared by 0.1 eV, and their lifetimes, which would smooth peaks and dips, are left out.", "A reflectance is a flat surface's at normal incidence, and the colour is that of its mirror reflection in daylight. They and ε are means over polarisations. The film is free-standing and has that mean ε, and the sunlight is AM1.5G. The sphere is far smaller than the wavelength, and a value for a range is a mean over photon energy.", "r²SCAN puts the filled d bands of Cu too high, so any transitions from them begin too low, in a true metal by some tenths of an eV.", "The lowest plasmon is taken as the first energy at which ε₁ rises through zero with an ε₂ under 2, or under 5 if that zero is sharp. The strongest peak of energy loss can lie far higher. Over 8 eV ε₁ often grazes zero, so the plasmon can be many eV wide, and another zero could have counted. Its energy hasn't been tested against measurement."], "values": {"unscreened_plasma_energy_of_free_electrons_eV": 3.11, "least_unscreened_plasma_energy_over_polarisations_eV": 1.68, "polarisation_of_plasmon_and_onset": "across c", "lowest_plasmon_eV": 19.52, "interband_onset_eV": null, "reflectance_percent": {"450 nm": 51, "550 nm": 52, "633 nm": 60, "650 nm": 59}, "permittivity_at_633_nm": {"ε1": 4.7, "ε2": 33}, "interband_ε2": {"0.5 eV": 22, "0.75 eV": 27, "1 eV": 34, "1.25 eV": 26, "1.5 eV": 26, "2 eV": 31, "3 eV": 19, "5 eV": 13}, "colour_CIELAB": {"L*": 78, "a*": 5, "b*": 3, "C*": 5}, "sunlight_absorbed_by_an_opaque_piece_percent": 45, "daylight_through_a_10_nm_film_percent": 19, "width_of_hyperbolic_range_eV": 0.04, "absorption_of_a_small_sphere_in_water_um2_per_um3": {"400 to 700 nm": 11, "700 to 1350 nm": 3.4}, "mean_interband_ε2_from_800_to_2500_nm": 28}, "structure": {"cell": {"a": 3.613, "c": 8.885}, "sites": [["Hf", "1a", 0, 0, 0], ["Nb", "1b", 0.5, 0.5, 0.4612], ["Cu", "2c", 0.5, 0, 0.7287], ["Si", "1a", 0, 0, 0.5516], ["Si", "1b", 0.5, 0.5, 0.9046], ["Si", "2c", 0.5, 0, 0.2369]], "relaxed_in": "r²SCAN", "starting_structure": "a calculated one from the Open Quantum Materials Database"}, "ground_state": {"method": "r²SCAN", "program": "dft", "energy_above_hull_meV_per_atom": 4, "magnetic_order": "none"}, "notes_on_the_results": {"notes": ["The free electrons' plasma energy is 3.11 eV (3.6 across c and 1.7 along c). The plasmon is given for light polarised across c, where the crystal conducts best. That polarisation's ε₁ first rises through zero at 0.58 eV, but with an ε₂ of 24 that is too damped to count as a plasmon. The lowest zero that is sharp, or has little loss, is the plasmon at 19.52 eV.", "Up to 8 eV, the mean ε₂ of the transitions between bands has local peaks of 37 at 0.9 eV and 34 at 1.9 eV. For light polarised across c, the ε₂ of the transitions between bands is already over 1 at 0.3 eV, the lowest energy that is looked at, so no onset is given. A clear window, in which it stays under 1 just above the plasmon, is looked for only where the plasmon lies under 5 eV.", "The absorption of a small sphere of it in water has no strong, clear peak between 0.5 and 5 eV, but rises to 40 μm² per μm³ by 5 eV. The sphere's plasmon needs ε₁ near −3.5 and a small ε₂.", "From 4.29 eV to 4.81 eV, ε₁ is negative for one polarisation and positive for another, and that is the widest of several such stretches. But to count as hyperbolic it has to be larger in size than ε₂ in both, and no such range is 0.05 eV wide. Within that stretch it comes nearest at 4.46 eV, where ε is 1.3 + 15i across c and −1.2 + 14i along c."]}, "run_times": {"this_property": ["r²SCAN single point with independent-particle optics (8 atoms, 486 k-points, 47 empty bands, k·p interpolation between the k-points): 12 min on 4 vCPUs (AMD EPYC)."]}}